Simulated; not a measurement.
{"formula": "Sr2LaRuO6", "space_group": "C2/m", "property": "electric field gradients and quadrupole couplings", "method": {"name": "r²SCAN", "program": "dft", "known_error": "In our tests on 74 crystals, none a known magnet or with a U, 83 quadrupole couplings lay typically 10% from the measured ones, but small ones can be far off, and in four salts with nearly degenerate d orbitals Fe's Mössbauer splittings were mostly 1.6 to 3 times too large."}, "notes": ["The gradients are for atoms at rest. Vzz is the tensor's principal value of largest size. A coupling is the size of eQVzz/h, for the isotope's tabulated quadrupole moment Q (Stone, IAEA, INDC(NDS)-0833, 2021). A site's number counts its element's sites in the structure's order.", "The gradients are those of the magnetic state, whose order, uneven filling of the orbitals or slight distortion can give a site a gradient or an asymmetry that the structure's symmetry forbids. Where it makes a site's atoms differ, the largest is given. An NQR line leaves out the hyperfine field of that order, which would split it.", "The remaining notes are on the crystal's structure and ground state.", "r²SCAN can choose the wrong magnetic order, or give one to a crystal that really has none."], "caution": "Some of these results are doubtful; see the notes after them.", "values": {"sites": {"Sr": {"Vzz_1e21_V_per_m2": -4.52, "asymmetry": 0.84, "isotope": "87Sr", "quadrupole_coupling_size_MHz": 33.3, "highest_NQR_line_MHz": 5.22}, "La": {"Vzz_1e21_V_per_m2": -9.32, "asymmetry": 0.09, "Vzz_axis": "at 46° to its shortest bond (to O)", "isotope": "139La", "quadrupole_coupling_size_MHz": 46.4, "highest_NQR_line_MHz": 9.94}, "Ru": {"Vzz_1e21_V_per_m2": -0.57, "asymmetry": 0.71, "isotope": "101Ru", "quadrupole_coupling_size_MHz": 6.34, "highest_NQR_line_MHz": 1.76}, "O1": {"Vzz_1e21_V_per_m2": 5.62, "asymmetry": 0.45, "isotope": "17O", "quadrupole_coupling_size_MHz": 3.48, "highest_NQR_line_MHz": 1.01}, "O2": {"Vzz_1e21_V_per_m2": 5.12, "asymmetry": 0.33, "isotope": "17O", "quadrupole_coupling_size_MHz": 3.17, "highest_NQR_line_MHz": 0.931}}}, "structure": {"cell": {"a": 10.075, "b": 5.885, "c": 5.99, "beta": 123.88}, "sites": [["Sr", "4i", 0.2434, 0, 0.7245], ["La", "2a", 0, 0, 0], ["Ru", "2d", 0, 0.5, 0.5], ["O", "4i", 0.2786, 0, 0.1803], ["O", "8j", 0.0572, 0.2672, 0.3345]], "relaxed_in": "r²SCAN", "starting_structure": "a guess, made by putting other elements into a structure that a learned potential had relaxed, and scaling its cell"}, "ground_state": {"method": "r²SCAN", "program": "dft", "energy_above_hull_meV_per_atom": 36, "magnetic_order": "antiferromagnetic"}, "notes_on_the_results": {"notes": ["Where the asymmetry is near 1, Vzz's sign and axis say little.", "The remaining notes are on the crystal's structure and ground state.", "Another structure of this formula, one built by analogy with a form of Sr₂GdRuO₆, in space group P2_1/c, lies 11 meV per atom below the crystal.", "Without a U, the gap in r²SCAN of a compound with moments on an open d shell can be several times too narrow.", "The ground state leaves out spin–orbit coupling, which is strong on Ru, and can change or remove the moments, and with them the order and any gap."]}, "run_times": {"this_property": ["r²SCAN single point with electric field gradients (20 atoms, 140 k-points, spin-polarised): 44 s on 16 vCPUs (AMD EPYC)."]}}